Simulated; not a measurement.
{"formula": "Ti2Ir2BiAs", "space_group": "Pm", "property": "point defect", "of": {"defect": "interstitial H"}, "method": {"name": "r²SCAN supercell at one k-point, searched from several starting structures in PBEsol, corrected for its size, and set against HSE06's band edges", "program": "VASP 6.6.1, with our DFT code for the band edges and the permittivity, and pydefect 0.10.1 for the correction", "known_error": "Hydrogen's levels were 0.07 eV from measured ones on average in eight semiconductors; formation energies were 0.5 eV off for Schottky and Frenkel pairs, nearly all in halides, and a like calculation of neutral oxygen vacancies was 0.8 eV off."}, "notes": ["H₂ is taken as no richer than at 1000 K and 1 bar, and all else is at 0 K.", "The remaining notes are on the crystal's structure and ground state.", "With spin–orbit coupling a gap in r²SCAN is usually too narrow, so it needn't be nearer the real one than the gap without."], "caution": "Some of these results are doubtful; see the notes after them.", "values": {"host_band_gap_eV": 1.24, "stable_charges": [1, -1], "transition_levels": [{"charges": "+1/-1", "above_valence_band_eV": 1.01, "below_conduction_band_eV": 0.23}], "formation_energy_with_fermi_level_at_valence_band_top_eV": {"+1": 0.79, "-1": 2.81, "-2": 4.19, "-3": 6.12}, "formation_energy_with_fermi_level_in_mid_gap_eV": 1.41, "growth_for_these_energies": {"favours_the_defect": "most", "chemical_potentials_from_elements_at_0_K_eV": {"H": -0.71}, "in_equilibrium_with": ["H₂ gas at 1000 K and 1 bar"]}}, "structure": {"cell": {"a": 10.539, "b": 4.289, "c": 10.606, "beta": 109.55}, "sites": [["Ti", "1a", 0, 0, 0], ["Ti", "1a", 0.2403, 0, 0.7553], ["Ti", "1a", 0.489, 0, 0.5099], ["Ti", "1a", 0.748, 0, 0.2739], ["Ti", "1b", 0.1194, 0.5, 0.3985], ["Ti", "1b", 0.3729, 0.5, 0.1353], ["Ti", "1b", 0.6128, 0.5, 0.8787], ["Ti", "1b", 0.8736, 0.5, 0.635], ["Ir", "1a", 0.0018, 0, 0.7563], ["Ir", "1a", 0.238, 0, 0.5174], ["Ir", "1a", 0.5071, 0, 0.2729], ["Ir", "1a", 0.7437, 0, 0.0078], ["Ir", "1b", 0.1239, 0.5, 0.1172], ["Ir", "1b", 0.3595, 0.5, 0.8732], ["Ir", "1b", 0.604, 0.5, 0.6242], ["Ir", "1b", 0.8728, 0.5, 0.4009], ["Bi", "1a", 0.2441, 0, 0.2622], ["Bi", "1a", 0.4926, 0, 0.0118], ["Bi", "1a", 0.7433, 0, 0.7555], ["Bi", "1b", 0.8746, 0.5, 0.1407], ["As", "1a", 0.9938, 0, 0.5134], ["As", "1b", 0.1202, 0.5, 0.8783], ["As", "1b", 0.3651, 0.5, 0.6342], ["As", "1b", 0.6203, 0.5, 0.39]], "relaxed_in": "r²SCAN", "starting_structure": "a calculated one from the Open Quantum Materials Database"}, "ground_state": {"method": "r²SCAN", "program": "our DFT code", "energy_above_hull_meV_per_atom": 69, "magnetic_order": "none"}, "notes_on_the_results": {"notes": ["Charges from +1 to −3 were calculated, in a supercell of 72 atoms whose images lie 10.5 Å apart. There, at one mean-value k-point, away from Γ, VASP relaxed 21 defect structures with PBEsol, and then, with r²SCAN, the best at each charge that the defect held. A relaxation stops, often at its first step in the second functional, once it is predicted to gain under 4 meV more in the first or 8 meV in the second, and that gain is counted. One that runs out of steps may have up to 50 meV left. The size correction (after Kumagai and Oba) uses a static permittivity of 27.", "Aligned by the mean electrostatic potential, HSE06's valence-band top lies 0.22 eV below r²SCAN's, and its conduction-band bottom 0.18 eV above r²SCAN's, whose gap is 0.85 eV with the supercell's settings. These values leave out spin–orbit coupling, which narrows the ground state's gap by 0.12 eV. Unless it is said below, a deep level stays put while those edges move, so its depth changes by that edge's shift.", "The level (+1/−1) takes more than one electron at once (negative U), and there the charge 0 lies 0.22 eV higher by a hydrogen-like estimate.", "At a charge of +1, it has 1 Ir at 1.62 Å. At a charge of −1, it has 1 Ti at 1.70 Å.", "At a charge of −3, where it isn't stable, the last carriers may be the band's own, which only so small a cell holds near the defect. Only its likeliest places were calculated, so a lower one may have been missed. Only the nearest neighbours are listed, so longer bonds may be left out.", "The remaining notes are on the crystal's structure and ground state.", "The ground state's band edges weren't searched for again with spin–orbit coupling, so its gap with that may be too wide.", "Spin–orbit coupling narrows the gap in r²SCAN little, if at all. In our tests on such compounds of Pb, Bi or Po, that gap was typically 20 to 30% narrower than HSE06's, which may itself be too wide."]}, "run_times": {"this_property": ["Our DFT code, r²SCAN single point (24 atoms, 24 k-points): 58 s on 4 vCPUs (Intel Xeon).", "Our DFT code, HSE06 single point with band energies (24 atoms, 48 k-points, bands at 1 k-point): 7.2 min on 32 vCPUs (Intel Xeon).", "Our DFT code, r²SCAN single point with band energies (24 atoms, 48 k-points, bands at 4 k-points): 12 s on 16 vCPUs (AMD EPYC).", "Our DFT code, r²SCAN DFPT Γ-point phonons, permittivity and Born charges with their ground state (24 atoms, 63 k-points, 250-point k-mesh for the density and further k-points of its own for the field's response): 12 min on 16 vCPUs (AMD EPYC).", "pydefect, finite-size charge corrections, 23 runs: 2 to 4 s each on 4 vCPUs, summing to 70 s.", "Its runs, timed or not, include those on the perfect crystal, and any on an element, but not those behind its hull of competing phases."]}}